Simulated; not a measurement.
{"formula": "Li2UI6", "space_group": "P-31c", "property": "orbital make-up of the electronic states", "method": {"name": "r²SCAN+rVV10, with Löwdin's projections of the states", "program": "our DFT code", "known_error": "In our tests on 61 crystals, our DFT code and VASP agreed within 0.05 eV on a centre and 1 point on a share nine times in ten, but another choice of orbitals often changes a share by 10 to 60% of itself, and typically moves a centre by 0.1 eV, or by 0.3 for an early metal's d and 0.7 for a metal's p."}, "notes": ["Our DFT code projects the states on free atoms' orbitals, made orthogonal by Löwdin's method, and our own script averages over energy, so counts and shares are approximate.", "A shell's centre is the mean energy of the middle 80% of its filled states, over all its element's atoms, and its marks are the means around their 10% and 90% points. Its count includes its share of the bonds, so a formally empty shell has one too.", "Energies are from the valence-band top, and states are counted down to −12 eV, or −17 for U 6d and I 5p. A shell may have gaps between its marks, so its centre is a mean and needn't be a level. Weight in a distant band can pull a mark far out, and the centre too.", "In reality the 5f states of U are much changed by spin–orbit coupling and by correlation, which are left out, so their figures are only a rough guide.", "The shares of the highest filled and the lowest empty state are means over any states that are degenerate with them. Those within 0.3 eV can differ, since a flatter band nearby can outweigh that state.", "The rest of the states lies in shells that aren't named, such as most elements' outer s, or in no orbital, as between the atoms. Most metals' empty p shells aren't projected on, so their neighbours' counts and shares take in part of that weight.", "The d shell of U is wide enough to take in part of the neighbours' states, so its weight in the filled states can be too high.", "These states are calculated without spin–orbit coupling, which would split I 5p.", "The remaining notes are on the crystal's structure and ground state.", "A partly filled 5f shell has several states in r²SCAN, and a calculation can end in one that is up to 0.1 eV per atom above the lowest, with another gap and another ranking of the magnetic orders.", "The ground state's moments on uranium are the spins alone, without the orbital moments that spin–orbit coupling brings. The real moments on uranium, and their order, may be quite different, or they may vanish.", "r²SCAN puts the filled 5f levels of uranium too high and the empty ones too low, so the real gap may be much wider than r²SCAN's, as it was by 1.5 to 2 eV in our tests of three dioxides.", "With spin–orbit coupling a gap in r²SCAN+rVV10 is usually too narrow, so it needn't be nearer the real one than the gap without.", "r²SCAN+rVV10 can choose the wrong magnetic order, or give one to a crystal that really has none."], "caution": "The crystal's structure or ground state is in some doubt; see the notes after the results.", "structure": {"cell": {"a": 7.371, "c": 13.821}, "sites": [["Li", "2a", 0, 0, 0.25], ["Li", "2c", "1/3", "2/3", 0.25], ["U", "2d", "2/3", "1/3", 0.25], ["I", "12i", -0.0019, 0.3313, 0.6252]], "relaxed_in": "r²SCAN+rVV10", "starting_structure": "a calculated one from the Materials Project"}, "values": {"filled_shells": {"U 6d": {"electrons_per_atom": 2.4, "centre_eV": null, "lower_mark_eV": null, "upper_mark_eV": -1.6}, "U 5f": {"electrons_per_atom": 2.9, "centre_eV": -0.59, "lower_mark_eV": -1.8, "upper_mark_eV": 0.0}, "I 5p": {"electrons_per_atom": 5.3, "centre_eV": -1.95, "lower_mark_eV": -3.2, "upper_mark_eV": -1.0}}, "shares_within_0.3_eV_of_the_valence_band_top_percent": {"U 5f": 82, "I 5p": 17, "the rest": 1}, "shares_within_0.3_eV_of_the_conduction_band_bottom_percent": {"U 5f": 81, "I 5p": 17, "the rest": 1}, "shares_of_the_highest_filled_state_percent": {"U 5f": 71, "I 5p": 29, "the rest": 1}, "shares_of_the_lowest_empty_state_percent": {"U 5f": 86, "I 5p": 13, "the rest": 2}}, "ground_state": {"method": "r²SCAN+rVV10", "program": "our DFT code", "energy_above_hull_meV_per_atom": 0, "magnetic_order": "antiferromagnetic", "kind_of_order_is_decided_in_this_method": false}, "notes_on_the_results": {"notes": ["Part of U 6d lies far down, among the s bands, which pull its lower mark down to −12.1 eV, and can pull its centre too, which comes out at −3.68 eV, so neither is given as a value.", "The remaining notes are on the crystal's structure and ground state.", "The magnetic order is undecided, since the lowest states are too close to rank with confidence.", "The gap depends on the order: in r²SCAN+rVV10 and on the same k-points, another state, with a net moment of 2.0 μB per formula unit, has a gap that is 0.06 eV narrower.", "A distortion to a lower symmetry strains the crystal by up to 0.3% and shifts atoms by up to 0.01 Å, which is averaged out in the structure that is given."]}, "run_times": {"this_property": ["Our DFT code, r²SCAN+rVV10 single point with density of states, with its SCF unconverged (36 atoms, 36 k-points, 160-point k-mesh for the density of states, spin-polarised): 47 min on 16 vCPUs (AMD EPYC).", "Our DFT code, r²SCAN+rVV10 single point with density of states (36 atoms, 36 k-points, 160-point k-mesh for the density of states, spin-polarised): 43 min on 32 vCPUs (AMD EPYC).", "Our DFT code, r²SCAN+rVV10 single point with density of states (36 atoms, 72 k-points, 160-point k-mesh for the density of states, spin-polarised): 89 min on 16 vCPUs (AMD EPYC).", "Together these used 59 vCPU-hours."]}}